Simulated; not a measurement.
{"formula": "Y6Bi2SbTe3", "space_group": "C2/m", "property": "Bader charges", "method": {"name": "r²SCAN+rVV10, with Bader's analysis of the density", "program": "our DFT code", "known_error": "In our tests on over 100 crystals, our DFT code's and VASP's mean charges of an element differed by 0.01 e in the median, and by about 0.3 e at most, in perchlorates, where our DFT code's match a calculation with all the electrons."}, "notes": ["A Bader charge is not an oxidation state: in a salt it's usually smaller, and in an alloy it also counts how the atoms share the space.", "Our own script averages the atoms' charges, and gives any maximum of the density on a bond between two like atoms of a non-metal or metalloid to those atoms.", "Electrons between the atoms, as in an electride, count as an atom's unless the density has a maximum there.", "The values leave out spin–orbit coupling."], "values": {"mean_charges_e": {"Y": 1.68, "Bi": -1.78, "Sb": -1.92, "Te": -1.54}, "mean_basin_volumes_Å3": {"Y": 17.3, "Bi": 43.3, "Sb": 42.1, "Te": 41.9}}, "structure": {"cell": {"a": 19.094, "b": 4.386, "c": 8.767, "beta": 102.92}, "sites": [["Y", "4i", 0.163, 0, 0.0829], ["Y", "4i", 0.1671, 0, 0.5818], ["Y", "4i", 0.5001, 0, 0.2408], ["Bi", "4i", 0.3335, 0, 0.6665], ["Sb", "2a", 0, 0, 0], ["Te", "2c", 0, 0, 0.5], ["Te", "4i", 0.3321, 0, 0.1663]], "relaxed_in": "r²SCAN+rVV10", "starting_structure": "a calculated one from the Alexandria database"}, "ground_state": {"method": "r²SCAN+rVV10", "program": "our DFT code", "energy_above_hull_meV_per_atom": 6, "magnetic_order": "none"}, "run_times": {"this_property": ["Our DFT code, r²SCAN+rVV10 single point with Bader charges (12 atoms, 288 k-points): 17 s on 16 vCPUs (AMD EPYC)."]}}